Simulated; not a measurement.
{"formula": "C10H18MgN12O6", "space_group": "P-1", "property": "effective masses", "method": {"name": "r²SCAN+rVV10 without spin–orbit coupling or phonons, as the bare bands' conductivity masses, averaged over each edge's carriers at 300 K", "program": "The DFT code and BoltzTraP2 26.3.1"}, "notes": ["A carrier's mass is the harmonic mean over directions.", "The distance to the next band is the least at one k-point, among the states within 0.1 eV of the edge.", "A density-of-states mass gives the effective density of states at 300 K, and can lie under the conductivity mass where a band isn't parabolic.", "Values are capped at 50 mₑ. A heavier mass is only rough, and the interpolation's noise can make it far too light.", "Coordinates of k are in the reciprocal axes of the conventional cell.", "The remaining notes are on the crystal's structure and ground state.", "In a crystal of molecules, the gap in r²SCAN+rVV10 was typically 35 to 45% narrower than by G₀W₀ in our tests."], "structure": {"cell": {"a": 7.652, "b": 7.791, "c": 8.494, "alpha": 62.24, "beta": 68.99, "gamma": 78.17}, "sites": [["Mg", "1a", 0, 0, 0], ["C", "2i", 0.177, 0.6356, 0.492], ["C", "2i", 0.2583, 0.5931, 0.7405], ["C", "2i", 0.3423, 0.7281, 0.3722], ["C", "2i", 0.4205, 0.6955, 0.62], ["C", "2i", 0.4585, 0.2609, 0.3059], ["O", "2i", 0.0543, 0.9801, 0.7517], ["O", "2i", 0.1245, 0.7227, 0.1098], ["O", "2i", 0.2556, 0.1116, 0.9012], ["N", "2i", 0.1374, 0.564, 0.6767], ["N", "2i", 0.2319, 0.1722, 0.2784], ["N", "2i", 0.2847, 0.1961, 0.3994], ["N", "2i", 0.3676, 0.2199, 0.1188], ["N", "2i", 0.4643, 0.758, 0.4351], ["N", "2i", 0.4881, 0.723, 0.8686], ["H", "2i", 0.0343, 0.0704, 0.2746], ["H", "2i", 0.0503, 0.6069, 0.1711], ["H", "2i", 0.0772, 0.6211, 0.4361], ["H", "2i", 0.1364, 0.0663, 0.6302], ["H", "2i", 0.2509, 0.7018, 0.0334], ["H", "2i", 0.2281, 0.5329, 0.8904], ["H", "2i", 0.3075, 0.1569, 0.9652], ["H", "2i", 0.3412, 0.148, 0.7733], ["H", "2i", 0.3753, 0.7805, 0.2224]], "relaxed_in": "r²SCAN+rVV10", "starting_structure": "a measured one from the Crystallography Open Database"}, "values": {"electron_mass_mₑ": 5.8, "electron_masses_by_direction_mₑ": {"at 3° from a": 3.6, "at 9° from b": 4.3, "normal to the ab plane": "over 50"}, "electron_density_of_states_mass_mₑ": 7.3, "effective_density_of_conduction_states_at_300_K_per_cm3": 5e+20, "conduction_bottom_at": "Γ", "distance_to_the_next_conduction_band_eV": 0.04, "hole_mass_mₑ": 7.4, "hole_masses_by_direction_mₑ": {"at 14° from [1−11]": 4.2, "at 9° from [110]": 9.1, "at 3° from [10−1]": 17}, "hole_density_of_states_mass_mₑ": 6.2, "effective_density_of_valence_states_at_300_K_per_cm3": 3.9e+20, "valence_top_at": "zone-boundary point k = (0, 0, 0.5)", "distance_to_the_next_valence_band_eV": 0.05}, "ground_state": {"method": "r²SCAN+rVV10", "program": "dft", "energy_above_hull_meV_per_atom": 205, "magnetic_order": "none"}, "notes_on_the_results": {"notes": ["The conduction band comes within 0.02 eV of its bottom at the zone-boundary point k = (0, 0, 0.5) too.", "Electrons, whose edge lies at Γ: 3.59 mₑ at 3° from a, 4.31 at 9° from b and 270 normal to the ab plane, with a harmonic mean of 5.84. Their band comes within 0.02 eV of that edge at the zone-boundary point k = (0, 0, 0.5), where the gap counts as direct. Their density-of-states mass, with all bands and valleys, is 7.34 mₑ. At the edge's own wavevector, the next band lies 0.18 eV higher. Among the states within 0.1 eV of the edge, that vertical distance falls to about 0.04 eV.", "The remaining notes are on the crystal's structure and ground state.", "Its volume ends 10% smaller than in the measured structure from which it began. The calculation leaves out thermal and zero-point expansion."], "on_the_method": {"known_error": "We have no test on crystals of molecules or on bands as narrow as its electrons' and holes', whose masses depend strongly on the functional, and whose real carriers often hop as small polarons."}}, "run_times": {"this_property": ["r²SCAN+rVV10 single point with band energies, 5 runs (47 atoms, 3×3×3 k-mesh): from 10 s (bands at 1 k-point) to 79 s (bands at 320 k-points) on 16 vCPUs (Intel Xeon), summing to 3.2 min.", "BoltzTraP2, band interpolation and Boltzmann transport (47 atoms, 6 bands, 338 irreducible k-points): 3 s on 4 vCPUs (AMD EPYC).", "Together these used 51 vCPU-minutes."]}}